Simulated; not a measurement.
{"formula": "Hf11N12", "space_group": "P-1", "property": "band gap", "method": {"name": "HSE06, without phonons or spin–orbit coupling", "program": "dft", "known_error": "In our tests HSE06 closed several narrow gaps, of up to 0.3 eV, and an optical one of 0.75 eV. A zero can also be false where the real crystal has a lower symmetry."}, "notes": ["The calculation keeps the crystal's symmetry, so it could miss a gap that needs orbitals or charges to order, or atoms to pair."], "structure": {"cell": {"a": 6.377, "b": 7.118, "c": 7.135, "alpha": 95.64, "beta": 102.88, "gamma": 116.6}, "sites": [["Hf", "1a", 0, 0, 0], ["Hf", "2i", 0.0074, 0.672, 0.675], ["Hf", "2i", 0.2512, 0.8356, 0.3188], ["Hf", "2i", 0.2553, 0.1648, 0.6762], ["Hf", "2i", 0.2612, 0.521, 0.9997], ["Hf", "2i", 0.4981, 0.3261, 0.3246], ["N", "2i", 0.1081, 0.7411, 0.9965], ["N", "2i", 0.1235, 0.4155, 0.6653], ["N", "2i", 0.1265, 0.0844, 0.3368], ["N", "2i", 0.3666, 0.2577, 0.0007], ["N", "2i", 0.3685, 0.9121, 0.6515], ["N", "2i", 0.3756, 0.5836, 0.3354]], "relaxed_in": "r²SCAN", "starting_structure": "a calculated one from the Open Quantum Materials Database"}, "values": {"band_gap_eV": 0.0}, "ground_state": {"method": "r²SCAN", "program": "dft", "energy_above_hull_meV_per_atom": 0, "band_gap_eV": 0.0, "band_gap_with_spin_orbit_eV": 0.0, "magnetic_order": "none"}, "run_times": {"this_property": ["HSE06 single point with band energies (23 atoms, 64 k-points, bands at 11 k-points): 6.3 min on 32 vCPUs (AMD EPYC)."]}}